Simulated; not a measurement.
{"formula": "In2GeTe4", "space_group": "I-42m", "property": "Seebeck coefficient against doping and temperature", "of": {"carriers": "electrons"}, "method": {"name": "Boltzmann equation at a constant relaxation time, on r²SCAN's bands with spin–orbit coupling and without rVV10", "program": "The DFT code and BoltzTraP2 26.3.1", "known_error": "In our tests on six undoped semimetals at 300 K, it had the wrong sign in four, and missed the measured coefficients by 9 to 177 μV/K. In later tests with the DFT code on ScAs and WSi₂, whose bands overlap by over 1 eV, it had the right signs, and missed their small coefficients by up to 7 μV/K. In our tests on 18 doped crystals with gaps under 1 eV in r²SCAN, it missed 76 measured coefficients by 24 μV/K in the median, and nine in ten by under 100."}, "notes": ["BoltzTraP2 interpolated the bands from 252 k-points that symmetry leaves distinct, and misses further points near the edges by about 1 meV.", "The undoped values hang on the gap, and the coefficient above all on the assumption that electrons and holes have the same relaxation time.", "Each mass is that of one parabolic band with as many electrons and the same conductivity or Seebeck coefficient. Those are of the electrons alone, and count the undoped crystal's own among them.", "The values without an axis are for grains of all orientations side by side.", "While one sign of carrier conducts, the coefficient depends on how the relaxation time changes with energy, and not on its length. The second set of values has scattering in proportion to the density of states, which in doped crystals missed measurements by more, nearly always falling short, and sometimes had the wrong sign.", "Doping only moves the Fermi level in the static crystal's bands, which is crude at 10²¹ per cm³. Phonon drag and polarons are left out, and whether the crystal can be so doped or so heated isn't calculated."], "caution": "Some of these results are doubtful; see the notes after them.", "values": {"net_doping_per_cm3": [1e+18, 1e+19, 1e+20, 1e+21], "seebeck_coefficient_microvolt_per_K": {"300 K": [-51, -136, -77, -23], "600 K": [-39, -63, -125, -44], "900 K": [-38, -48, -110, -64]}, "seebeck_coefficient_with_scattering_by_density_of_states_microvolt_per_K": {"300 K": [-100, -87, -37, 6], "600 K": [-96, -96, -68, 8], "900 K": [-80, -81, -76, 4]}, "seebeck_coefficient_by_axis_microvolt_per_K": {"a": {"300 K": [-20, -121, -77, -25], "600 K": [-2, -29, -120, -50], "900 K": [0, -10, -91, -72]}, "c": {"300 K": [-131, -167, -78, -19], "600 K": [-138, -147, -137, -33], "900 K": [-145, -147, -152, -48]}}, "conductivity_over_relaxation_time_1e18_per_ohm_m_s": {"300 K": [1.1, 1.5, 9.9, 64], "600 K": [4.5, 4.7, 10, 61], "900 K": [9.4, 9.6, 12, 55]}, "conductivity_over_relaxation_time_by_axis_1e18_per_ohm_m_s": {"a": {"300 K": [1.1, 1.5, 9.8, 62], "600 K": [4.9, 5.1, 9.9, 60], "900 K": [10, 10, 13, 56]}, "c": {"300 K": [0.9, 1.4, 10, 68], "600 K": [3.7, 4.0, 10, 62], "900 K": [7.5, 7.8, 12, 55]}}, "undoped_seebeck_coefficient_microvolt_per_K": {"300 K": -35, "600 K": -37, "900 K": -37}, "undoped_seebeck_coefficient_with_scattering_by_density_of_states_microvolt_per_K": {"300 K": -101, "600 K": -96, "900 K": -80}, "undoped_seebeck_coefficient_by_axis_microvolt_per_K": {"a": {"300 K": -2, "600 K": 1, "900 K": 2}, "c": {"300 K": -120, "600 K": -137, "900 K": -144}}, "undoped_conductivity_over_relaxation_time_1e18_per_ohm_m_s": {"300 K": 1.0, "600 K": 4.5, "900 K": 9.4}, "undoped_conductivity_over_relaxation_time_by_axis_1e18_per_ohm_m_s": {"a": {"300 K": 1.1, "600 K": 4.9, "900 K": 10}, "c": {"300 K": 0.86, "600 K": 3.7, "900 K": 7.4}}, "undoped_carriers_of_each_sign_per_cm3": {"300 K": 6.1e+18, "600 K": 3e+19, "900 K": 7.1e+19}, "fermi_level_above_the_conduction_band_bottom_eV": {"300 K": [0.02, 0.04, 0.16, 0.48], "600 K": [0.05, 0.05, 0.14, 0.46], "900 K": [0.06, 0.07, 0.13, 0.44]}, "conductivity_mass_in_electron_masses": {"300 K": [0.25, 0.25, 0.28, 0.44], "600 K": [0.28, 0.29, 0.3, 0.46], "900 K": [0.32, 0.33, 0.34, 0.51]}, "seebeck_mass_in_electron_masses": {"300 K": [0.46, 0.48, 0.58, 0.77], "600 K": [0.57, 0.58, 0.62, 0.74], "900 K": [0.64, 0.64, 0.67, 0.74]}, "highest_power_factor_over_relaxation_time_1e10_W_per_m_K2_s": {"300 K": 6.1, "600 K": 19, "900 K": 32}, "doping_at_that_power_factor_per_cm3": {"300 K": 6e+19, "600 K": 3e+20, "900 K": 4e+20}, "seebeck_coefficient_at_that_power_factor_microvolt_per_K": {"300 K": -102, "600 K": -93, "900 K": -103}, "with_a_coefficient_of_at_least_100_microvolt_per_K": {"highest_power_factor_over_relaxation_time_1e10_W_per_m_K2_s": {"600 K": 19}, "doping_at_that_power_factor_per_cm3": {"600 K": 2e+20}, "seebeck_coefficient_at_that_power_factor_microvolt_per_K": {"600 K": -101}}, "gap_of_these_bands_eV": 0.04}, "structure": {"cell": {"a": 6.245, "c": 12.823}, "sites": [["In", "4d", 0, 0.5, 0.25], ["Ge", "2a", 0, 0, 0], ["Te", "8i", 0.2165, 0.2165, 0.3846]], "relaxed_in": "r²SCAN+rVV10", "starting_structure": "a calculated one from the Alexandria database"}, "ground_state": {"method": "r²SCAN+rVV10", "program": "dft", "energy_above_hull_meV_per_atom": 114, "magnetic_order": "none"}, "notes_on_the_results": {"notes": ["The undoped crystal's own electrons and holes change the coefficient by 10 μV/K or more up to 10¹⁹ per cm³ at 300 K, up to 10²⁰ at 600 K and up to 10²⁰ at 900 K, and the second set's often at heavier doping and lower temperature too. Those values hang on the gap, and on giving electrons and holes the same relaxation time. r²SCAN usually makes a gap too narrow. HSE06 gives these bands a gap of 0.29 eV.", "The bands have a gap of 0.04 eV, against a gap or overlap of under 0.05 eV without spin–orbit coupling. A narrow gap or an overlap can change much with the method, and these results with it.", "Within 0.3 eV of their bottom, the conduction bands have minima at Γ (one valley), at the zone-boundary point k = (0.5, 0.5, 0) (2 valleys, 0.04 eV higher) and at the zone-boundary point k = (0, 0, 1) (one valley, 0.22 eV higher). Here k is in the reciprocal axes of the conventional cell. Valleys with a barrier of under 15 meV between them count as one.", "If the real crystal has a gap, even HSE06 may leave it too narrow or closed, since the structure was relaxed without one, which can move the bonds that set it.", "The highest power factor is sought among the dopings of 10¹⁷ to 10²¹ per cm³ that give the coefficient the carriers' own sign, and leave the Fermi level within 0.5 eV of the gap. At 600 K its coefficient is under 100 μV/K in size, so the carriers' own conduction of heat would leave a poor thermoelectric.", "The remaining notes are on the crystal's structure and ground state.", "The ground state's bands, in r²SCAN+rVV10, touch or overlap only slightly, and that functional can close a real gap."]}, "run_times": {"this_property": ["r²SCAN single point, 3 runs (7 atoms): from 8 s (36 k-points) to 33 s (392 k-points) on 4 vCPUs (Intel Xeon), summing to 57 s.", "r²SCAN single point with band energies, 2 runs (7 atoms, 200 k-points): 23 s (bands at 9 k-points) and 57 s (bands at 100 k-points) on 4 vCPUs (Intel Xeon).", "r²SCAN single point with band energies (7 atoms, 200 k-points, bands at 280 k-points): 9 s on 16 vCPUs (AMD EPYC).", "r²SCAN+SOC single point with band energies, 4 runs (7 atoms, 200 k-points): from 9 s (bands at 20 k-points) to 65 s (bands at 148 k-points) on 16 vCPUs, summing to 1.9 min.", "BoltzTraP2, band interpolation and Boltzmann transport (7 atoms, 12 bands, 252 irreducible k-points): 6 s on 4 vCPUs (AMD EPYC).", "BoltzTraP2, band interpolation and search for valleys (7 atoms, 12 bands, 252 irreducible k-points): 4 s on 4 vCPUs (AMD EPYC).", "Together these used 42 vCPU-minutes."]}}